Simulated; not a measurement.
{"formula": "Rb6ICl5", "space_group": "C2/m", "property": "band gap", "method": {"name": "HSE06, without phonons or spin–orbit coupling, but for the values that name the coupling", "program": "dft"}, "notes": ["The change that spin–orbit coupling makes to the gap is from HSE06 made self-consistent with it."], "structure": {"cell": {"a": 8.19, "b": 14.171, "c": 8.18, "beta": 109.61}, "sites": [["Rb", "4i", 0.2654, 0, 0.7405], ["Rb", "8j", 0.2367, 0.3236, 0.7408], ["I", "2a", 0, 0, 0], ["Cl", "2d", 0, 0.5, 0.5], ["Cl", "4g", 0, 0.3325, 0], ["Cl", "4h", 0, 0.1612, 0.5]], "relaxed_in": "r²SCAN+rVV10", "starting_structure": "a calculated one from the Alexandria database"}, "values": {"band_gap_eV": 5.46, "gap_type": "direct", "valence_top_at": "Γ", "conduction_bottom_at": "Γ", "least_direct_gap_eV": 5.46, "band_gap_with_spin_orbit_eV": 5.21, "least_direct_gap_with_spin_orbit_eV": 5.21}, "ground_state": {"method": "r²SCAN+rVV10", "program": "dft", "energy_above_hull_meV_per_atom": 19, "band_gap_eV": 4.83, "band_gap_with_spin_orbit_eV": 4.6, "magnetic_order": "none"}, "notes_on_the_results": {"on_the_method": {"known_error": "In our tests on ten ionic halides to which it gave 4 to 6 eV, HSE06 was 1.1 to 2.6 eV narrower than the measured band gap."}}, "run_times": {"this_property": ["HSE06 single point with band energies (12 atoms, 18 k-points, bands at 5 k-points): 21 s on 16 vCPUs (Intel Xeon).", "HSE06 single point (12 atoms, 8 k-points): 9 s on 16 vCPUs (Intel Xeon).", "HSE06+SOC single point (12 atoms, 8 k-points): 51 s on 16 vCPUs (Intel Xeon).", "Together these used 22 vCPU-minutes."]}}